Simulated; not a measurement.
{"material": "amorphous SiO₂/largely crystalline HfO₂ with an oxide layer of 75% Ca and 25% Li", "family": "dipole layers between amorphous silica and largely crystalline hafnia", "design": {"dopant": "Ca", "codopant": "Li", "share": 25}, "added_cations_1e14_per_cm2": {"Ca": 5.44, "Li": 1.81}, "method": "Learned potentials made this structure. NEP89 quenched the two films, and PET-MAD relaxed them, and then, with every mass set to 25 u, melted the middle of the stack at 5000 K, held it at 3200 K for 4.5 ps, cooled it to 1400 K in 9 ps and then to 100 K, and relaxed it. r²SCAN at 500 eV (PAW, Γ point, dipole correction) then relaxed it for up to 12 steps, towards 0.12 eV/Å. Atoms tagged 0 stayed where the potentials put them, and those tagged 2 moved as one body. The undoped stacks' and crystalline oxides' values were calculated beforehand in the DFT code, with the same PAW files. A threshold shift is the vacuum step of a blank, which is the same stack with a layer of HfO₂, less this stack's.", "check_against_measurements": "This method missed its check: for six elements, differences between mean shifts were 0.32 V off, where 0.25 was allowed and predicting no change gives 0.44. That supports a large change's direction, and not its size. The other quantities are unchecked. No measured shift was compared for Ca. No measured shift was compared for Li.", "limits": "There is no silicon channel, gate metal or fixed charge, and the layer was put at the interface by hand. The potentials have no explicit long-range electrostatics. PET-MAD's energies favour large dipoles more than r²SCAN's do, so it probably exaggerates differences between layers. The slab's free faces can set its gap. The melt's height is fixed by an assumed volume for each oxide, which the added thickness mostly repeats.", "note": "This is one small glass. Its step scatters from glass to glass by 0.6 to 1.2 V, depending on the layer, so only the mean of many is a prediction. A state's shares are as the DFT code divides it among the atoms, and another division would give other shares.", "zero_of_the_shifts": "The blank only adds HfO₂ to HfO₂, which should shift nothing, yet its vacuum step lies 0.26 ± 0.05 V from that of the stack with no layer, for an unknown cause. So the zero of these shifts is unsure by about that much, and those from the blank were mostly more negative than the measured ones.", "threshold_shift_of_all_cells_V": {"mean": -0.834, "standard_error": 0.082, "cells": 124, "mean_from_the_stack_with_no_layer": -0.563}, "r2SCAN": {"vacuum_step_hafnia_less_silica_eV": -1.265, "slab_gap_eV": 4.217, "highest_filled_state_shares": {"Si": 0.04, "O": 0.94, "Hf": 0.0, "Ca": 0.02, "Li": 0.0}, "lowest_empty_state_shares": {"Si": 0.03, "O": 0.54, "Hf": 0.23, "Ca": 0.19, "Li": 0.02}, "threshold_shift_V": -0.652, "largest_force_left_eV_per_angstrom": 0.081, "dopants": {"Ca": {"effective_coordination_number": 4.53, "oxygen_bond_angstrom": 2.321, "share_of_its_oxygens_on_Si": 0.57, "share_of_its_oxygens_on_Hf": 0.52}, "Li": {"effective_coordination_number": 3.14, "oxygen_bond_angstrom": 1.91, "share_of_its_oxygens_on_Si": 1.0, "share_of_its_oxygens_on_Hf": 0.0}}, "Si_O_Si_bridges": 42, "oxygens_on_one_Si": 12, "O_O_bonds": 0}, "structure_from_the_learned_potentials": {"cell_angstrom": [10.5, 10.5, 28.0], "elements": "Si Si O O Si O Si O O O O O Si O O O Si O O O O Si O O Si O O O O O Si O O O O O O Si O O Si O O O Si O O O O O O Si O Si O O O Si O Si Si O Si Si Si Si Si O Si O Si O O O O Hf O Hf O O Hf O O Hf Hf Hf O Hf Hf O Hf O O O O O O O O Hf Hf O O O Hf Hf O Hf O O O O O Hf O O Hf Hf O O O Hf O O O O O Hf O O O Hf Hf O O O O Hf Hf Hf O O O O Ca O Ca Ca O Li O Ca O O Ca Ca Li O O", "tags": "111011001010100101001111001110011000111011100111001000000111101000000110222122221111121121111222212122212212221121122211112111211122212211212121111111111111111", "positions_angstrom": [[9.386, 9.166, 10.762], [9.168, 5.349, 12.753], [9.332, 7.761, 9.947], [8.092, 8.083, 7.671], [0.334, 3.219, 8.886], [8.883, 3.976, 13.585], [3.524, 4.917, 7.696], [3.116, 3.634, 6.752], [3.383, 6.067, 14.466], [4.098, 6.416, 5.204], [0.091, 2.359, 10.263], [0.769, 2.7, 5.775], [0.687, 9.802, 13.038], [2.774, 8.664, 6.174], [2.64, 6.227, 7.337], [7.624, 1.575, 9.684], [5.498, 5.743, 5.837], [0.688, 4.701, 9.241], [1.29, 6.825, 5.249], [4.812, 10.078, 5.768], [2.01, 8.673, 10.064], [4.866, 3.537, 10.0], [8.127, 6.552, 13.29], [2.303, 0.769, 10.165], [6.309, 0.128, 5.962], [5.06, 5.32, 7.343], [5.676, 5.743, 13.163], [4.459, 3.621, 11.546], [3.676, 4.457, 9.265], [6.863, 2.955, 7.406], [2.055, 2.389, 6.731], [5.138, 2.155, 9.162], [1.537, 8.559, 16.814], [10.346, 6.828, 7.59], [1.585, 2.335, 8.29], [8.13, 5.674, 8.684], [0.832, 0.748, 12.238], [7.674, 0.995, 11.242], [4.061, 9.372, 10.946], [6.619, 6.899, 5.78], [0.752, 0.942, 10.595], [10.31, 10.267, 9.998], [6.708, 6.645, 10.957], [3.594, 10.123, 8.203], [2.75, 7.057, 5.943], [8.634, 4.98, 11.224], [6.347, 4.272, 9.967], [6.326, 8.392, 13.08], [6.418, 1.572, 5.203], [9.166, 7.465, 5.349], [6.27, 1.156, 12.003], [3.431, 10.082, 6.597], [10.021, 4.987, 5.838], [7.791, 7.989, 6.063], [2.642, 0.963, 6.233], [6.151, 4.342, 5.229], [6.517, 0.387, 7.548], [4.936, 5.715, 14.705], [10.06, 8.928, 12.245], [2.833, 8.287, 11.45], [3.05, 9.924, 9.703], [9.66, 3.036, 7.758], [7.473, 5.386, 10.164], [9.029, 7.041, 8.51], [10.364, 6.546, 5.979], [6.956, 3.012, 5.773], [6.589, 1.735, 8.433], [8.534, 3.008, 5.376], [9.867, 3.431, 6.184], [0.153, 5.912, 12.854], [6.684, 6.94, 12.573], [7.341, 9.453, 5.51], [5.908, 7.255, 22.791], [8.301, 9.004, 20.783], [3.101, 0.254, 22.738], [5.474, 3.73, 17.344], [5.579, 2.005, 20.98], [9.718, 0.251, 21.269], [5.908, 0.255, 22.791], [3.051, 9.005, 20.781], [0.185, 7.163, 17.513], [6.626, 1.928, 17.044], [6.927, 3.67, 18.84], [2.889, 1.926, 18.701], [10.498, 3.789, 17.23], [7.052, 9.004, 22.368], [0.341, 10.31, 14.502], [8.117, 1.944, 18.642], [4.466, 7.254, 21.264], [4.123, 1.931, 17.139], [2.739, 8.974, 18.572], [4.12, 5.559, 17.213], [4.146, 9.053, 17.072], [5.579, 5.504, 20.978], [3.05, 2.005, 20.782], [0.659, 0.251, 22.794], [3.05, 5.508, 20.782], [3.127, 6.762, 11.614], [8.349, 3.755, 22.743], [8.016, 5.452, 18.697], [1.804, 5.501, 22.369], [5.908, 3.755, 22.792], [0.329, 9.003, 20.981], [1.345, 5.55, 16.9], [7.053, 5.504, 22.369], [1.804, 2.002, 22.369], [1.654, 7.186, 18.943], [7.053, 2.003, 22.369], [0.658, 3.752, 22.797], [3.099, 3.754, 22.737], [9.269, 8.602, 16.901], [4.169, 7.317, 19.105], [8.3, 2.005, 20.784], [5.484, 7.228, 17.538], [1.144, 3.436, 12.739], [3.1, 7.255, 22.74], [9.716, 7.252, 21.269], [4.467, 3.755, 21.265], [4.22, 0.211, 19.149], [9.449, 3.8, 19.113], [6.664, 9.083, 17.002], [2.746, 5.426, 18.595], [0.328, 5.502, 20.982], [9.461, 2.042, 17.182], [9.47, 7.261, 19.15], [6.605, 5.498, 17.236], [0.328, 2.002, 20.984], [5.495, 0.272, 17.551], [1.778, 0.305, 18.356], [2.13, 8.94, 12.86], [0.66, 7.252, 22.794], [1.805, 9.001, 22.368], [9.716, 3.752, 21.27], [9.408, 0.143, 19.078], [8.349, 7.254, 22.743], [8.35, 0.253, 22.741], [6.904, 0.228, 18.947], [8.142, 9.022, 18.638], [4.468, 0.256, 21.266], [10.266, 2.431, 13.5], [5.578, 9.005, 20.978], [1.665, 3.527, 18.401], [8.3, 5.506, 20.784], [4.18, 3.757, 19.079], [0.12, 0.043, 16.806], [9.34, 5.516, 17.112], [3.115, 8.211, 15.159], [6.152, 3.156, 13.061], [5.316, 4.195, 15.189], [5.778, 9.787, 11.895], [7.93, 9.85, 10.995], [1.597, 5.037, 11.148], [5.542, 7.071, 15.425], [6.962, 7.307, 18.919], [7.627, 8.191, 15.099], [1.503, 4.931, 14.458], [4.463, 5.54, 11.725], [0.431, 3.127, 15.351], [8.811, 1.61, 12.219]]}, "structure_after_r2SCAN": {"cell_angstrom": [10.5, 10.5, 28.0], "elements": "Si Si O O Si O Si O O O O O Si O O O Si O O O O Si O O Si O O O O O Si O O O O O O Si O O Si O O O Si O O O O O O Si O Si O O O Si O Si Si O Si Si Si Si Si O Si O Si O O O O Hf O Hf O O Hf O O Hf Hf Hf O Hf Hf O Hf O O O O O O O O Hf Hf O O O Hf Hf O Hf O O O O O Hf O O Hf Hf O O O Hf O O O O O Hf O O O Hf Hf O O O O Hf Hf Hf O O O O Ca O Ca Ca O Li O Ca O O Ca Ca Li O O", "tags": "111011001010100101001111001110011000111011100111001000000111101000000110222122221111121121111222212122212212221121122211112111211122212211212121111111111111111", "positions_angstrom": [[9.304, 9.082, 10.706], [9.077, 5.138, 12.75], [9.337, 7.662, 9.957], [8.092, 8.083, 7.671], [0.319, 3.189, 8.901], [8.783, 3.739, 13.527], [3.524, 4.917, 7.696], [3.116, 3.634, 6.752], [3.185, 5.684, 14.127], [4.098, 6.416, 5.204], [0.015, 2.262, 10.222], [0.769, 2.7, 5.775], [0.598, 9.639, 12.945], [2.774, 8.664, 6.174], [2.64, 6.227, 7.337], [7.598, 1.536, 9.683], [5.498, 5.743, 5.837], [0.665, 4.653, 9.326], [1.29, 6.825, 5.249], [4.812, 10.078, 5.768], [1.95, 8.61, 9.947], [4.821, 3.452, 9.942], [7.993, 6.324, 13.25], [2.227, 0.701, 10.118], [6.309, 0.128, 5.962], [5.06, 5.32, 7.343], [5.582, 5.469, 12.969], [4.359, 3.454, 11.465], [3.673, 4.441, 9.248], [6.863, 2.955, 7.406], [2.055, 2.389, 6.731], [5.101, 2.096, 9.087], [1.184, 8.045, 16.568], [10.346, 6.828, 7.59], [1.585, 2.335, 8.29], [8.13, 5.674, 8.684], [0.752, 0.581, 12.156], [7.556, 0.817, 11.169], [3.983, 9.285, 10.896], [6.619, 6.899, 5.78], [0.674, 0.844, 10.527], [10.219, 10.179, 9.932], [6.679, 6.542, 10.864], [3.594, 10.123, 8.203], [2.75, 7.057, 5.943], [8.596, 4.84, 11.189], [6.315, 4.171, 9.947], [6.167, 8.152, 12.99], [6.418, 1.572, 5.203], [9.166, 7.465, 5.349], [6.13, 0.932, 11.882], [3.431, 10.082, 6.597], [10.021, 4.987, 5.838], [7.791, 7.989, 6.063], [2.642, 0.963, 6.233], [6.151, 4.342, 5.229], [6.517, 0.387, 7.548], [4.723, 5.339, 14.435], [9.937, 8.807, 12.183], [2.759, 8.175, 11.321], [2.997, 9.872, 9.664], [9.66, 3.036, 7.758], [7.46, 5.283, 10.116], [9.029, 7.041, 8.51], [10.364, 6.546, 5.979], [6.956, 3.012, 5.773], [6.589, 1.735, 8.433], [8.534, 3.008, 5.376], [9.867, 3.431, 6.184], [0.057, 5.699, 12.951], [6.578, 6.716, 12.478], [7.341, 9.453, 5.51], [5.507, 6.722, 22.54], [7.899, 8.47, 20.533], [2.699, -0.279, 22.488], [5.105, 3.232, 17.1], [5.178, 1.471, 20.729], [9.316, -0.282, 21.018], [5.506, -0.278, 22.54], [2.65, 8.472, 20.531], [-0.183, 6.672, 17.288], [6.251, 1.418, 16.783], [6.534, 3.158, 18.587], [2.514, 1.421, 18.453], [10.135, 3.296, 17.061], [6.65, 8.47, 22.118], [0.249, 10.121, 14.405], [7.722, 1.444, 18.385], [4.065, 6.721, 21.013], [3.743, 1.433, 16.883], [2.358, 8.468, 18.325], [3.738, 5.042, 16.94], [3.783, 8.549, 16.839], [5.178, 4.97, 20.728], [2.649, 1.472, 20.531], [0.257, -0.282, 22.544], [2.649, 4.974, 20.531], [3.091, 6.661, 11.462], [7.947, 3.222, 22.492], [7.638, 4.954, 18.452], [1.402, 4.968, 22.118], [5.506, 3.222, 22.542], [-0.073, 8.47, 20.73], [0.993, 5.053, 16.731], [6.652, 4.97, 22.118], [1.402, 1.469, 22.118], [1.254, 6.701, 18.726], [6.651, 1.47, 22.119], [0.257, 3.219, 22.546], [2.698, 3.221, 22.486], [8.92, 8.14, 16.688], [3.763, 6.768, 18.85], [7.899, 1.472, 20.534], [5.119, 6.724, 17.314], [1.023, 3.195, 12.697], [2.699, 6.722, 22.489], [9.314, 6.719, 21.018], [4.066, 3.222, 21.014], [3.831, -0.301, 18.902], [9.045, 3.27, 18.884], [6.298, 8.602, 16.823], [2.39, 4.938, 18.365], [-0.073, 4.969, 20.732], [9.063, 1.572, 16.917], [9.075, 6.747, 18.903], [6.227, 4.997, 17.018], [-0.074, 1.469, 20.733], [5.115, -0.225, 17.322], [1.406, -0.203, 18.131], [2.02, 8.769, 12.738], [0.258, 6.719, 22.543], [1.403, 8.468, 22.117], [9.315, 3.219, 21.019], [9.023, -0.36, 18.823], [7.948, 6.721, 22.493], [7.948, -0.28, 22.491], [6.508, -0.257, 18.729], [7.754, 8.529, 18.415], [4.066, -0.278, 21.015], [10.144, 2.151, 13.411], [5.177, 8.472, 20.728], [1.287, 3.023, 18.225], [7.899, 4.973, 20.533], [3.809, 3.246, 18.824], [-0.244, -0.41, 16.629], [8.982, 5.013, 16.893], [2.782, 7.798, 14.914], [6.032, 2.91, 12.933], [5.058, 3.808, 14.908], [5.712, 9.56, 11.782], [7.812, 9.693, 10.861], [1.55, 4.897, 11.261], [5.275, 6.658, 15.231], [6.575, 6.802, 18.695], [7.356, 7.891, 14.977], [1.39, 4.496, 14.496], [4.386, 5.405, 11.517], [0.279, 2.644, 15.268], [8.674, 1.351, 12.191]]}, "run_times": ["melt and quench of 2 cells with the learned potential PET-MAD, 64 runs (159 atoms): 1,928 to 5,851 s each on 4 vCPUs (AMD EPYC, Intel Xeon).", "r²SCAN relaxation, 124 runs (159 atoms): 124 to 1,254 s each on 16 vCPUs (AMD EPYC, Intel Xeon).", "HSE06 single point, 4 runs (159 atoms): 362 to 1,818 s each on 16 vCPUs (AMD EPYC, Intel Xeon)."]}